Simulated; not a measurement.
{"formula": "CaAlF5", "space_group": "C2/c", "property": "core-level binding energy in X-ray photoemission", "of": {"line": "Ca 2p3/2"}, "method": {"name": "HSE06 without the valence electrons' spin–orbit coupling, with a core electron taken out of one atom in a supercell of 56 atoms, and the valence electrons relaxed (ΔSCF)", "program": "dft", "known_error": "In our tests without moments, this calculation in HSE06 missed 25 measured lines of B to Ti by 0.45 eV on average, mostly on the low side."}, "notes": ["The hole leaves the supercell charged. The DFT code adds 1.17 eV for its periodic images, with the electrons' permittivity of 2.0 that it gives in r²SCAN.", "Counted from the valence band's top, an energy tells as much of that top as of the atom's charge, and a spectrum that is counted from the Fermi level would lie higher.", "The energies are the calculation's own, with no measured line to set their scale. In the supercell, the DFT code's search for a lower state of the electrons was off. Satellites, vibrations and surfaces are left out.", "The remaining notes are on the crystal's structure and ground state.", "The gap of a halide in r²SCAN is typically 25 to 35% too narrow, by our tests."], "structure": {"cell": {"a": 8.722, "b": 6.311, "c": 7.324, "beta": 114.95}, "sites": [["Ca", "4e", 0, 0.4553, 0.25], ["Al", "4a", 0, 0, 0], ["F", "4e", 0, 0.0598, 0.25], ["F", "8f", 0.0123, 0.2836, 0.9725], ["F", "8f", 0.2219, 0.0188, 0.6139]], "relaxed_in": "r²SCAN", "starting_structure": "a measured one from the Crystallography Open Database"}, "values": {"binding_energy_from_the_valence_band_top_eV": 342.15, "counted_from": "the valence band's top"}, "ground_state": {"method": "r²SCAN", "program": "dft", "energy_above_hull_meV_per_atom": 5, "magnetic_order": "none"}, "notes_on_the_results": {"notes": ["The same calculation in plain r²SCAN gives 345.76 eV. Part of that difference is the core's own, and alike in all of the element's crystals."]}, "run_times": {"this_property": ["HSE06 single point (14 atoms, 36 k-points): 12 s on 16 vCPUs (AMD EPYC).", "r²SCAN DFPT permittivity and Born charges with their ground state (14 atoms, 60 k-points, further k-points of its own for the field's response): 8 s on 16 vCPUs (AMD EPYC).", "pydefect, image-charge correction: 2 s on 4 vCPUs (AMD EPYC).", "HSE06 ΔSCF core-level binding energy from a ground state and a spin-polarised core-hole run (56 atoms, 9 k-points): 20 min on 16 vCPUs (AMD EPYC).", "r²SCAN single point (14 atoms, 36 k-points): 8 s on 4 vCPUs (AMD EPYC).", "r²SCAN ΔSCF core-level binding energy from a ground state and a spin-polarised core-hole run (56 atoms, 9 k-points): 45 s on 16 vCPUs (AMD EPYC).", "Together these used 5.7 vCPU-hours."]}}